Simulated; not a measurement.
{"formula": "La5Ir2Au", "space_group": "I4/mcm", "property": "Bader charges", "method": {"name": "r²SCAN, with Bader's analysis of the density", "program": "our DFT code", "known_error": "In our tests on over 100 crystals, our DFT code's and VASP's mean charges of an element differed by 0.01 e in the median, and by about 0.3 e at most, in perchlorates, where our DFT code's match a calculation with all the electrons."}, "notes": ["A Bader charge is not an oxidation state: in a salt it's usually smaller, and in an alloy it also counts how the atoms share the space.", "Our own script averages the atoms' charges, and gives any maximum of the density on a bond between two like atoms of a non-metal or metalloid to those atoms.", "Electrons between the atoms, as in an electride, count as an atom's unless the density has a maximum there.", "The values leave out spin–orbit coupling."], "caution": "The crystal's structure or ground state is in some doubt; see the notes after the results.", "structure": {"cell": {"a": 8.005, "c": 14.042}, "sites": [["La", "4c", 0, 0, 0], ["La", "16l", 0.1643, 0.6643, 0.1342], ["Ir", "8h", 0.3637, 0.8637, 0], ["Au", "4a", 0, 0, 0.25]], "relaxed_in": "r²SCAN", "starting_structure": "a calculated one from the Alexandria database"}, "values": {"mean_charges_e": {"La": 1.17, "Ir": -1.98, "Au": -1.9}, "mean_basin_volumes_Å3": {"La": 25.4, "Ir": 29.9, "Au": 38.4}}, "ground_state": {"method": "r²SCAN", "program": "our DFT code", "energy_above_hull_meV_per_atom": 19, "magnetic_order": "ferromagnetic", "kind_of_order_is_decided_in_this_method": false}, "notes_on_the_results": {"notes": ["The remaining notes are on the crystal's structure and ground state.", "The magnetic order is undecided, since a rougher run with opposed spins, which are slight within the atomic spheres, ended near or below parallel spins and wasn't followed up. DFT often gives a metal weak moments that the real one lacks, so this one's may not be real."]}, "run_times": {"this_property": ["Our DFT code, r²SCAN single point with Bader charges (16 atoms, 200 k-points, spin-polarised): 67 s on 16 vCPUs (AMD EPYC)."]}}